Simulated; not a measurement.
{"formula": "BiInBr6", "space_group": "C2", "property": "refractive index and optical absorption", "method": {"name": "r²SCAN+rVV10 by independent particles, moved to HSE06's gap, without excitons, local fields, phonons or spin–orbit coupling", "program": "dft", "known_error": "In our tests on 54 crystals with direct gaps over 1.2 eV, it missed the refractive index measured below the gap by 3% on average, while Abbe numbers were about a quarter too high, and absorption near the edge was often only half the measured."}, "notes": ["Local fields would lower the index and the absorption most for light polarised perpendicular to its layers. In our tests on four layered semiconductors, that index less the one within the layers was 0.2 to 0.6 too high, so a large birefringence may be half the real one, and a small one many times too small or of the wrong sign. If p, d or f levels of Bi form a band edge, spin–orbit coupling mixes them, which can brighten a weak or forbidden transition, though not one that parity forbids.", "The onsets share the error of HSE06's gap. In our tests on 56 compounds of Tl, Pb or Bi, HSE06 without spin–orbit coupling missed the measured gap by 0.5 eV on average, and was usually too wide.", "Coordinates of k are in the reciprocal axes of the conventional cell.", "The remaining notes are on the crystal's structure and ground state.", "Without spin–orbit coupling, the gap in r²SCAN+rVV10 of a compound of Pb, Bi or Po can be far wider than the real one, as it is in PbTe and Bi₂Te₃.", "With spin–orbit coupling a gap in r²SCAN+rVV10 is usually too narrow, so it needn't be nearer the real one than the gap without."], "caution": "Some of these results are doubtful; see the notes after them.", "values": {"refractive_index_at_long_wavelengths": 2.14, "electronic_permittivity": 4.57, "refractive_index_at_589_nm": 2.24, "refractive_index_at_589_nm_by_polarisation": {"nearly perpendicular to the ab plane": 2.2, "at 5° from a": 2.25, "along b": 2.26}, "birefringence_at_long_wavelengths": 0.051, "birefringence_at_589_nm": 0.059, "abbe_number": 15, "onset_of_direct_absorption_at_1_per_μm_eV": 3.81, "onset_above_band_gap_eV": 0.3, "onset_of_direct_absorption_at_10_per_μm_eV": 3.99, "direct_absorption_at_589_nm_per_μm": 0, "efficiency_of_an_ideal_solar_cell_0.5_μm_thick_by_direct_absorption_percent": 0.2}, "structure": {"cell": {"a": 6.952, "b": 12.061, "c": 6.727, "beta": 109.81}, "sites": [["Bi", "2a", 0, 0, 0], ["In", "2a", 0, 0.3324, 0], ["Br", "4c", 0.2338, 0.332, 0.7533], ["Br", "4c", 0.2371, 0.176, 0.2549], ["Br", "4c", 0.2389, 0.4893, 0.2514]], "relaxed_in": "r²SCAN+rVV10", "starting_structure": "a calculated one from the Open Quantum Materials Database"}, "ground_state": {"method": "r²SCAN+rVV10", "program": "dft", "energy_above_hull_meV_per_atom": 4, "magnetic_order": "none"}, "notes_on_the_results": {"notes": ["Every transition is moved up by 0.58 eV, which makes the least direct gap 3.81 eV, as in HSE06. The band gap in HSE06 is 3.51 eV, and without phonons nothing is absorbed between the two.", "The transition across r²SCAN+rVV10's least direct gap, at a point near k = (0.05, 0.3, 0.05), is weak: its Kane energy 2|p|²/m is 0.31 eV, as a mean over polarisations. The first transition at that point whose mean Kane energy is 1 eV or more lies 1.00 eV higher.", "The polarisations' onsets lie close together: their spread, from where one reaches 1 per μm to where all do, is 0.01 eV.", "Up to 11 eV, the mean ε₂, smoothed by 0.1 eV, has peaks of 10 at 4.9 eV, 9.4 at 5.7 eV and 4.6 at 8.6 eV.", "Spin–orbit coupling, which is left out, narrows the least direct gap by 0.65 eV, and may move the onsets by as much. A solar cell's efficiency could be far from this one.", "The remaining notes are on the crystal's structure and ground state.", "Learned potentials relaxed some other structures of this formula and put them higher, and DFT didn't calculate them, so one may still be lower."]}, "run_times": {"this_property": ["HSE06 single point with band energies (8 atoms, 36 k-points, bands at 7 k-points): 14 s on 16 vCPUs (AMD EPYC).", "r²SCAN+rVV10 single point with independent-particle optics (8 atoms, 80 k-points, 82 bands, k·p interpolation between the k-points): 62 s on 4 vCPUs (Intel Xeon).", "r²SCAN+rVV10 single point with independent-particle optics (8 atoms, 80 k-points, 1 k-point for the optics, 20 empty bands): 42 s on 4 vCPUs (Intel Xeon).", "Together these used 11 vCPU-minutes."]}}